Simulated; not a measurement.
{"formula": "NaMgGaF6", "space_group": "P-31c", "property": "refractive index and optical absorption", "method": {"name": "r²SCAN by independent particles, moved to HSE06's gap, without excitons, local fields, phonons or spin–orbit coupling", "program": "dft", "known_error": "In our tests on 54 crystals with direct gaps over 1.2 eV, it missed the refractive index measured below the gap by 3% on average, while Abbe numbers were about a quarter too high, and absorption near the edge was often only half the measured."}, "notes": ["The onsets rest on HSE06's gap, which is too narrow in such halides, and leave out excitons, which lower a real edge and so take back part of that error. In our tests on five, that gap lay from 1.5 eV under the measured edge of absorption to 0.3 above it.", "The remaining notes are on the crystal's structure and ground state.", "The gap of a halide in r²SCAN is typically 25 to 35% too narrow, by our tests."], "structure": {"cell": {"a": 5.147, "c": 9.639}, "sites": [["Na", "2b", 0, 0, 0], ["Mg", "2c", "1/3", "2/3", 0.25], ["Ga", "2d", "2/3", "1/3", 0.25], ["F", "12i", 0.0133, 0.3712, 0.6422]], "relaxed_in": "r²SCAN", "starting_structure": "a calculated one from the Alexandria database"}, "values": {"refractive_index_at_long_wavelengths": 1.38, "electronic_permittivity": 1.89, "refractive_index_at_589_nm": 1.38, "refractive_index_at_589_nm_by_polarisation": {"across c": 1.39, "along c": 1.37}, "birefringence_at_long_wavelengths": 0.015, "birefringence_at_589_nm": 0.015, "abbe_number": 110, "onset_of_direct_absorption_at_1_per_μm_eV": 8.94, "onset_above_band_gap_eV": 0.1, "onset_of_direct_absorption_at_10_per_μm_eV": 9.4, "direct_absorption_at_589_nm_per_μm": 0, "efficiency_of_an_ideal_solar_cell_0.5_μm_thick_by_direct_absorption_percent": 0.0}, "ground_state": {"method": "r²SCAN", "program": "dft", "energy_above_hull_meV_per_atom": 4, "magnetic_order": "none"}, "notes_on_the_results": {"notes": ["Every transition is moved up by 1.46 eV, which makes the least direct gap 8.91 eV, as in HSE06. The band gap in HSE06 is 8.83 eV, and without phonons nothing is absorbed between the two.", "The transition across r²SCAN's least direct gap, at Γ, is allowed: its Kane energy 2|p|²/m is 2.09 eV, as a mean over polarisations (0.00 across c and 6.3 along c). That is summed over the 3 transitions within about 0.03 eV of the lowest.", "Some polarisation reaches 1 per μm at 8.91 eV, and at 9.08 eV all of them do, a spread of 0.18 eV. By axis, it is first reached at 9.08 eV across c and 8.91 eV along c.", "Up to 16 eV, the mean ε₂, smoothed by 0.1 eV, has peaks of 0.97 at 11.1 eV and 1.5 at 13.3 eV."]}, "run_times": {"this_property": ["HSE06 single point with band energies (18 atoms, 32 k-points, bands at 2 k-points): 31 s on 16 vCPUs (Intel Xeon).", "r²SCAN single point with independent-particle optics (18 atoms, 75 k-points, 131 bands, k·p interpolation between the k-points): 63 s on 4 vCPUs (Intel Xeon).", "r²SCAN single point with independent-particle optics (18 atoms, 75 k-points, 1 k-point for the optics, 38 empty bands): 20 s on 4 vCPUs (Intel Xeon).", "Together these used 14 vCPU-minutes."]}}